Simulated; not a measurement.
{"formula": "Zr2Co3Zn", "space_group": "R-3m", "property": "Bader charges", "method": {"name": "r²SCAN, with Bader's analysis of the density", "program": "our DFT code", "known_error": "In our tests on over 100 crystals, our DFT code's and VASP's mean charges of an element differed by 0.01 e in the median, and by about 0.3 e at most, in perchlorates, where our DFT code's match a calculation with all the electrons."}, "notes": ["A Bader charge is not an oxidation state: in a salt it's usually smaller, and in an alloy it also counts how the atoms share the space.", "Our own script averages the atoms' charges, and gives any maximum of the density on a bond between two like atoms of a non-metal or metalloid to those atoms.", "Electrons between the atoms, as in an electride, count as an atom's unless the density has a maximum there.", "The remaining notes are on the crystal's structure and ground state.", "r²SCAN puts the magnetic metals Cr, Fe and Co too low in energy beside many of their compounds, so one that has been made can seem unstable, most of all where that element is among its competing phases.", "r²SCAN can give a metal moments that are too large, or that the real one lacks, and can choose the wrong order."], "values": {"mean_charges_e": {"Zr": 1.33, "Co": -0.69, "Zn": -0.58}, "mean_basin_volumes_Å3": {"Zr": 14.6, "Co": 14.8, "Zn": 14.8}}, "structure": {"cell": {"a": 4.916, "c": 12.667}, "sites": [["Zr", "6c", 0, 0, 0.3832], ["Co", "9d", 0.5, 0, 0.5], ["Zn", "3a", 0, 0, 0]], "relaxed_in": "r²SCAN", "starting_structure": "a calculated one from the Alexandria database"}, "ground_state": {"method": "r²SCAN", "program": "our DFT code", "energy_above_hull_meV_per_atom": 62, "magnetic_order": "ferromagnetic"}, "run_times": {"this_property": ["Our DFT code, r²SCAN single point with Bader charges (6 atoms, 1,024 k-points, spin-polarised): 82 s on 4 vCPUs (Intel Xeon)."]}}